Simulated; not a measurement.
{"property": "charge levels of a point defect", "host": "4H-SiC", "formula": "SiC", "space_group": "P6_3mc", "defect": "B on a site of Si", "symbol": "B_Si", "method": "The defects' values and the gaps are calculated by DFT, and not measured. The main ones are the hybrid HSE06's, with r²SCAN's beside them where those were obtained. The program is the DFT code, a plane-wave PAW code, at 420 eV, with one mean-value k-point in each supercell. In every functional the cell is held at r²SCAN's lattice, and the host's sites and the distances between them are r²SCAN's. At each charge r²SCAN relaxed many starts in the small cell (sites, bonds made or broken, spins and random moves), and the best of those in the main cell. HSE06 then relaxed the best few at the charges that might be stable, with further starts where a carrier might settle on one atom. In the main cell the lowest states' energies add r²SCAN's change from that k-point to a 2×2×2 mesh. Charged cells have Kumagai and Oba's correction (Phys. Rev. B 89, 195205), by our own code, with the static permittivity. Band edges are the perfect crystal's in the same functional, a hybrid's from a coarse mesh plus r²SCAN's change to a fine one, and they aren't shifted to the measured gap. As a check of the size, r²SCAN's lowest structures were relaxed again in the large cell. There is no spin–orbit coupling, dispersion term or vibrational energy. Each run's spin is collinear and fixed. Open shells with no net spin were tried only on dangling bonds in a covalent crystal, or where some moments had turned over by themselves. Holes on separate anions were mostly tried only with parallel spins, so their net spin is undecided.", "known_error": "Against 60 measured levels of pairs, most of them in Si and none a deep one in an oxide, this method's HSE06 missed by 0.09 eV on average and by at most 0.42, so close levels or spins may be in the wrong order, and 14 of the 60 came out metastable or at or beyond a band's edge. Against 18 measured binding energies HSE06 missed by 0.21 eV on average and by at most 0.74, nearly always binding too strongly. Other functionals' values weren't checked against measurements. Levels in wide-gap oxides and nitrides are probably less sure, since they move with the share of exact exchange. The large cell moved about 95% of r²SCAN's levels and bindings by 0.09 eV or less, though it tends to move a layered host's further. Searching 61 defects again, with three times the random moves, found a lower state in HSE06 for 5 of them, by 0.2 to 0.5 eV, and at 7 of 183 stable charges.", "definitions": "Each charge has the lowest sites, shape and spin that were found for it, so a level may join states on unlike sites. Levels are thermodynamic. Stable charges, structures and unlabelled values are HSE06's. A level at or just beyond an edge is of a localised state, and may lie inside the real gap, above all where HSE06's is too narrow. Another functional's values are for the same charges, from its own valence band, and may lie outside its own gap. They're left out where no such state was obtained in it, or its lowest isn't counted. A state isn't counted if a carrier has over 30% of its weight spread on the far half of the atoms, so shallow, hydrogen-like levels are missing, and such a donor or acceptor shows as charged across the gap. Nor is one in which the host breaks down at an extreme charge, by joining its anions with more holes than the parts bring or by further atoms leaving their sites, though most that have a milder charge's shape do count, as do most pairs with v_O at +2. Such states weren't searched in full. A state's energy is its cell's less the perfect cell's, with its electrons exchanged at the valence band's top and no reservoir for its atoms. Its nearest atoms are in Å from its middle. An atom's moment is the spin in its share of the cell, which can be a neighbour's dangling bond's. A small v is a vacancy.", "notes_with_values_in_HSE06_unless_they_name_another_method": [], "band_gap_eV": {"HSE06": 3.14, "r2SCAN": 2.6}, "stable_charges_in_HSE06": [0, -1], "charge_transition_levels": [{"transition": "(0/-1)", "above_valence_band_eV": {"HSE06": 0.29}, "below_conduction_band_in_HSE06_eV": 2.85}], "levels_at_or_just_beyond_an_edge_in_HSE06": [{"transition": "(+1/0)", "above_valence_band_eV": {"HSE06": -0.08}, "below_conduction_band_in_HSE06_eV": 3.22}], "states": [{"method": "HSE06, with r²SCAN's change to the finer mesh in its energy", "charge": 1, "stable_for_fermi_levels_eV": null, "net_spin_μB": 0, "structure": "One B lies 0.41 Å from a 4-fold site of Si, with 3 C at 1.64 Å.", "energy_eV": {"HSE06": 483.41}, "of_which_Kumagai_Oba_correction_eV": 0.08}, {"method": "HSE06, with r²SCAN's change to the finer mesh in its energy", "charge": 0, "stable_for_fermi_levels_eV": [0.0, 0.29], "net_spin_μB": 1, "structure": "One B lies 0.36 Å from a 4-fold site of Si, with 3 C at 1.65 to 1.66 Å. Its largest moments, in μB, are 0.58 on C.", "energy_eV": {"HSE06": 483.334}, "of_which_Kumagai_Oba_correction_eV": 0, "nearest_atoms": ["B 0.00 0.00 0.00", "C 1.41 0.50 -0.69", "C -1.42 0.50 -0.69", "C 0.00 -0.29 1.64", "C 0.00 -2.27 -0.80"]}, {"method": "HSE06, with r²SCAN's change to the finer mesh in its energy", "charge": -1, "stable_for_fermi_levels_eV": [0.29, 3.14], "net_spin_μB": 0, "structure": "One B lies on a 4-fold site of Si, with 4 C at 1.76 to 1.78 Å.", "energy_eV": {"HSE06": 483.629}, "of_which_Kumagai_Oba_correction_eV": 0.234, "nearest_atoms": ["B 0.00 0.00 0.00", "C 1.44 0.83 -0.59", "C -1.44 0.83 -0.58", "C 0.00 -1.66 -0.59", "C 0.00 0.00 1.78"], "next_state_found": {"method": "HSE06, with r²SCAN's change to the finer mesh in its energy", "higher_by_eV": {"HSE06": 0.04}, "net_spin_μB": 0, "structure": "One B lies on a 4-fold site of Si, with 4 C at 1.76 Å."}}], "search": {"charges_tried": [-3, -2, -1, 0, 1, 2, 3], "r2SCAN_relaxations_in_the_small_cell": 335, "r2SCAN_relaxations_in_the_main_cell": 27, "HSE06_relaxations": 11}, "host_crystal": {"lattice": "relaxed in r²SCAN", "primitive_cell_Å": ["3.0775 0.0000 0.0000", "-1.5388 2.6652 0.0000", "0.0000 0.0000 10.0765"], "atoms_Å": ["Si 0.0000 0.0000 10.0762", "Si 0.0000 0.0000 5.0380", "Si 0.0000 1.7768 2.5194", "Si 1.5388 0.8884 7.5577", "C 0.0000 0.0000 1.8885", "C 0.0000 0.0000 6.9268", "C 0.0000 1.7768 4.4143", "C 1.5388 0.8884 9.4526"], "static_permittivity_in_r2SCAN_xx_yy_zz": [9.7, 9.7, 10.4], "supercells": {"small": {"atoms": 96, "nearest_image_Å": 10.7}, "main": {"atoms": 160, "nearest_image_Å": 12.3, "matrix": [[0, 4, 0], [2, -1, -1], [-5, -2, 0]], "k_point": [0.188, 0.145, 0.25]}, "large": {"atoms": 320, "nearest_image_Å": 15.9}}}, "run_times": ["search of many r²SCAN relaxations, four at a time, in the small cell, 7 runs (96 atoms): 266 to 903 s each on 16 vCPUs (AMD EPYC).", "r²SCAN relaxation, in the main cell, 28 runs: 28 to 90 s each on 8 vCPUs (AMD EPYC).", "HSE06 band edges, in the primitive cell (8 atoms): 8 s on 32 vCPUs (AMD EPYC).", "r²SCAN band edges, in the primitive cell, 2 runs (8 atoms): 6 to 10 s each on 32 vCPUs (AMD EPYC).", "HSE06 relaxation, in the main cell, 12 runs: 5 to 12 s each on one H100.", "r²SCAN single point, in the main cell on 2×2×2 k-points, 16 runs: 29 to 99 s each on 16 vCPUs (AMD EPYC).", "r²SCAN single point, in the main cell, 6 runs: 20 to 49 s each on 8 vCPUs (AMD EPYC).", "r²SCAN relaxation, in the large cell: 31 s on 32 vCPUs (AMD EPYC).", "r²SCAN relaxation, in the large cell, 3 runs: 4 to 6 s each on one H100."]}